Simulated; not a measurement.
{"formula": "K7NbAs4", "space_group": "Pmn2_1", "property": "band gap under pressure", "method": {"name": "r²SCAN+rVV10, from cells of slightly less and more volume with the shape and atoms relaxed, at 0 K", "program": "dft", "known_error": "In our tests of r²SCAN on nine mostly stiff crystals without moments, the gap's dE/d ln V was on average 1.0 eV from the measured one and its dE/dP 7 meV per GPa, though a soft crystal's error per GPa can be many times that."}, "notes": ["The remaining notes are on the crystal's structure and ground state.", "The gap in r²SCAN+rVV10 is typically 20 to 30% too narrow, by our tests."], "values": {"gap_slope_with_pressure_meV_per_GPa": null, "gap_slope_with_log_volume_eV": null, "least_direct_gap_slope_with_log_volume_eV": -1.76, "hydrostatic_bulk_modulus_GPa": 19.2}, "structure": {"cell": {"a": 10.135, "b": 9.12, "c": 8.222}, "sites": [["K", "2a", 0, 0.0404, 0], ["K", "2a", 0, 0.3418, 0.2053], ["K", "2a", 0, 0.9109, 0.4727], ["K", "4b", 0.2093, 0.5348, 0.4921], ["K", "4b", 0.2149, 0.1667, 0.6628], ["Nb", "2a", 0, 0.6779, 0.8679], ["As", "2a", 0, 0.4127, 0.7889], ["As", "2a", 0, 0.685, 0.1696], ["As", "4b", 0.2057, 0.811, 0.772]], "relaxed_in": "r²SCAN+rVV10", "starting_structure": "a measured one from the Crystallography Open Database"}, "ground_state": {"method": "r²SCAN+rVV10", "program": "dft", "energy_above_hull_meV_per_atom": 0, "band_gap_eV": 1.58, "magnetic_order": "none"}, "notes_on_the_results": {"notes": ["With 2% less and more volume (steps of 0.02 in ln V), and the shape and atoms relaxed, the pressure changes by +0.40 and −0.37 GPa, which is a bulk modulus of 19.2 GPa. Each 1% of volume changes a by 0.37%, b by 0.20% and c by 0.43%.", "The r²SCAN+rVV10 gap changes by +25 meV when squeezed and by −35 meV when stretched. Those make no single slope, as the bottom of the conduction bands moves to another k-point when stretched. The squeezed side alone gives a dE/d ln V of −1.26 eV and the stretched side −1.73, and neither counts as a result.", "The least direct gap changes by +33 meV when squeezed and by −38 meV when stretched, so its dE/d ln V is −1.76 eV and its dE/dP is 91.2 meV per GPa."]}, "run_times": {"this_property": ["r²SCAN+rVV10 relaxation in a fixed cell, 6 runs (24 atoms, 54 k-points): from 25 s (1 step) to 58 s (5 steps) on 16 vCPUs (AMD EPYC), summing to 4.3 min.", "r²SCAN+rVV10 single point with band energies, 3 runs (24 atoms, 3×3×3 k-mesh, bands at 43 k-points): 28 to 33 s each on 16 vCPUs (AMD EPYC), summing to 93 s.", "Together these used 94 vCPU-minutes."]}}